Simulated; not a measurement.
{"formula": "Ba2CrS4", "space_group": "Pnma", "property": "electric field gradients and quadrupole couplings", "method": {"name": "r²SCAN+rVV10", "program": "dft", "known_error": "In our tests on 74 crystals, none a known magnet or with a U, 83 quadrupole couplings lay typically 10% from the measured ones, but small ones can be far off, and in four salts with nearly degenerate d orbitals Fe's Mössbauer splittings were mostly 1.6 to 3 times too large."}, "notes": ["The gradients are for atoms at rest. Vzz is the tensor's principal value of largest size. A coupling is the size of eQVzz/h, for the isotope's tabulated quadrupole moment Q (Stone, IAEA, INDC(NDS)-0833, 2021). A site's number counts its element's sites in the structure's order.", "The gradients are those of the magnetic state, whose order, uneven filling of the orbitals or slight distortion can give a site a gradient or an asymmetry that the structure's symmetry forbids. Where it makes a site's atoms differ, the largest is given. An NQR line leaves out the hyperfine field of that order, which would split it.", "The remaining notes are on the crystal's structure and ground state.", "Without a U, the gap in r²SCAN+rVV10 of a compound with moments on an open d shell can be several times too narrow.", "r²SCAN+rVV10 can choose the wrong magnetic order, or give one to a crystal that really has none."], "caution": "The crystal's structure or ground state is in some doubt; see the notes after the results.", "values": {"sites": {"Ba1": {"Vzz_1e21_V_per_m2": -6.53, "asymmetry": 0.61, "isotope": "137Ba", "quadrupole_coupling_size_MHz": 37.2, "highest_NQR_line_MHz": 19.7}, "Ba2": {"Vzz_1e21_V_per_m2": 5.58, "asymmetry": 0.07, "isotope": "137Ba", "quadrupole_coupling_size_MHz": 31.8, "highest_NQR_line_MHz": 15.9}, "Cr": {"Vzz_1e21_V_per_m2": -0.3, "asymmetry": 0.48, "isotope": "53Cr", "quadrupole_coupling_size_MHz": 1.08, "highest_NQR_line_MHz": 0.558}, "S1": {"Vzz_1e21_V_per_m2": 3.0, "asymmetry": 0.22, "Vzz_axis": "along a (towards a neighbouring Cr)", "isotope": "33S", "quadrupole_coupling_size_MHz": 5.04, "highest_NQR_line_MHz": 2.54}, "S2": {"Vzz_1e21_V_per_m2": 3.64, "asymmetry": 0.12, "Vzz_axis": "towards a neighbouring Cr", "isotope": "33S", "quadrupole_coupling_size_MHz": 6.1, "highest_NQR_line_MHz": 3.06}, "S3": {"Vzz_1e21_V_per_m2": 2.9, "asymmetry": 0.32, "Vzz_axis": "towards a neighbouring Cr", "isotope": "33S", "quadrupole_coupling_size_MHz": 4.87, "highest_NQR_line_MHz": 2.48}}}, "structure": {"cell": {"a": 9.053, "b": 6.699, "c": 12.032}, "sites": [["Ba", "4c", 0.0248, 0.25, 0.1696], ["Ba", "4c", 0.3641, 0.25, 0.9067], ["Cr", "4c", 0.2694, 0.25, 0.5736], ["S", "4c", 0.0074, 0.25, 0.8994], ["S", "4c", 0.1931, 0.25, 0.4026], ["S", "8d", 0.1679, 0.5074, 0.6469]], "relaxed_in": "r²SCAN+rVV10", "starting_structure": "a calculated one from the Alexandria database"}, "ground_state": {"method": "r²SCAN+rVV10", "program": "dft", "energy_above_hull_meV_per_atom": 25, "magnetic_order": "ferromagnetic", "kind_of_order_is_decided_in_this_method": false}, "notes_on_the_results": {"notes": ["By Löwdin's projections, S1's p orbital along the axis of Vzz holds 1.47 electrons, and the two across it 1.62 each on average; S2's p orbital along the axis of Vzz holds 1.46 electrons, and the two across it 1.62 each on average; S3's p orbital along the axis of Vzz holds 1.44 electrons, and the two across it 1.60 each on average. These counts move charge from anions to cations, so they compare only between sites with like neighbours, and to about 0.03 electron. In our tests an imbalance of under 0.2 electron followed the gradient poorly.", "The remaining notes are on the crystal's structure and ground state.", "The magnetic order is undecided, since the lowest states are too close to rank with confidence.", "The gap depends on the order: in r²SCAN+rVV10 and on the same k-points, another state, with opposed spins and no net moment, has a gap that is 0.18 eV wider."]}, "run_times": {"this_property": ["r²SCAN+rVV10 single point with electric field gradients (28 atoms, 48 k-points, spin-polarised): 58 s on 16 vCPUs (AMD EPYC).", "r²SCAN+rVV10 single point (28 atoms, 48 k-points, spin-polarised): 85 s on 16 vCPUs (AMD EPYC).", "Together these used 38 vCPU-minutes."]}}